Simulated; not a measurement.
{"formula": "KCr5Te8", "space_group": "C2/m", "property": "magnetic moments under pressure", "method": {"name": "r²SCAN+rVV10, from cells of slightly less and more volume with the shape and atoms relaxed, at 0 K", "program": "dft", "known_error": "In our tests of r²SCAN on three strongly magnetic metals, the net moment's fall with pressure was within 12% of the measured one in two of them, but three times too small in YFe₂, and in 29 crystals whose d ln m/d ln V was 1 or more, another meta-GGA found no magnetic order in half, and typically differed by a factor of two in the rest."}, "notes": ["The values leave out spin–orbit coupling.", "The remaining notes are on the crystal's structure and ground state.", "r²SCAN+rVV10 can give a metal moments that are too large, or that the real one lacks, and can choose the wrong order.", "r²SCAN's large moments on Cr made several metals' volumes over 5% too large in our tests."], "structure": {"cell": {"a": 20.416, "b": 3.983, "c": 9.587, "beta": 104.84}, "sites": [["K", "2a", 0, 0, 0], ["Cr", "2d", 0, 0.5, 0.5], ["Cr", "4i", 0.158, 0, 0.4792], ["Cr", "4i", 0.2043, 0, 0.8319], ["Te", "4i", 0.0738, 0, 0.6585], ["Te", "4i", 0.2616, 0, 0.3436], ["Te", "4i", 0.3307, 0, 0.0078], ["Te", "4i", 0.4149, 0, 0.6795]], "relaxed_in": "r²SCAN+rVV10", "starting_structure": "a calculated one from the Materials Project"}, "values": {"log_moment_slope_with_log_volume": 0.35, "hydrostatic_bulk_modulus_GPa": 38.0}, "ground_state": {"method": "r²SCAN+rVV10", "program": "dft", "energy_above_hull_meV_per_atom": 0, "magnetic_order": "ferromagnetic"}, "notes_on_the_results": {"notes": ["With 2% less and more volume (steps of 0.02 in ln V), and the shape and atoms relaxed, in the same magnetic order, the pressure changes by +0.79 and −0.73 GPa, which is a bulk modulus of 38.0 GPa. Each 1% of volume changes a by 0.39%, b by 0.23% and c by 0.43%, and the angles too.", "The integral of the spin density's size, which is 1.41 μB per atom, changes by −0.65% when squeezed and by +0.74% when stretched, so d ln m/d ln V is 0.35. The net moment changes by +0.002 and −0.001 μB per formula unit."]}, "run_times": {"this_property": ["r²SCAN+rVV10 relaxation in a fixed cell, 9 runs (14 atoms, 240 k-points, spin-polarised): from 60 s (1 step) to 1.9 min (4 steps) on 16 vCPUs (AMD EPYC), summing to 14 min."]}}